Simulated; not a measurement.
{"title": "GeH₄ leaving (*Ge)GeH₃, with a neighbour's H, on Ge(110), with one H on each top Ge atom (after 2 H₂)", "sort": "elimination of a saturated product", "process": "chemical etching, by neutral molecules or atoms in a vacuum, with no ions, light or solvent", "equation": "(*Ge)GeH₃ + *Ge–H → *Ge–*Ge + GeH₄(g)", "notation": "A star marks an atom that is bound to the rest of the solid, a dot a dangling bond, and (g) one molecule or atom in the gas.", "surface": "Ge(110), with one H on each top Ge atom. The surface had already been through (*Ge)(*GeH)₂GeH + H₂(g) → (*Ge)(*GeH)GeH₂ + *GeH₂. Then came (*Ge)(*GeH)GeH₂ + H₂(g) → (*Ge)GeH₃ + *GeH₂. Each earlier step gave the lowest such product that a search found, whatever its barrier.", "series": [{"series": "A surface atom takes a neighbour's end group (the atom's end groups: H₃; the atom's bonds to the solid: 1; the earlier steps: 2 × H₂; the group that moves: H)", "what_changes": "the surface and its site", "here": "Ge(110), with one H on each top Ge atom; site 1; (*Ge)GeH₃"}], "method": {"slab": "The slab was cut from the bulk crystal, with 5 atomic layers and an H-capped back. The lowest layer and its H are held. For this record DFT relaxed all but the 24 held atoms of the slab's 88 (Ge₆₀H₂₈), in a periodic cell of 12.00 by 11.31 Å at 90° (1.36 nm²) that is 25 Å high. The cell's sides and the held atoms' places were set beforehand, with our DFT code, another plane-wave PAW code.", "dft": "Plane-wave PAW DFT in VASP 6.6.1, with a cutoff of 500 eV, a 2×2 mesh of k-points shifted from Γ by 0.5 and 0.5 of a step, Gaussian smearing of 0.01 eV and a dipole correction. Each gas is one molecule in a box, at the same cutoff. The PAW datasets are VASP's Ge_GW, Ge_d and H_GW, whose projectors are applied in real space on slabs. Of an element's two, the one with the d shell as valence is for its atoms in the bonds that the search named, those that leave, those bound to N, O or F before the step, and a gas's. Structures were converged on r²SCAN+rVV10's own forces, to 0.045 eV/Å unless a doubt says otherwise, by our optimiser, in which a learned potential only chooses the next point. Each energy is then a single point from a fresh start, with its total moment held at a whole number. Where a closed shell on a slab had orbitals that polarise easily, or a narrow gap, a start with opposed moments was tried too, and a triplet if that won, if the gap was narrow or, in r²SCAN+rVV10, if one atom had filled and empty levels close together. A molecule with a small gap was tried at other total moments. Other methods began from r²SCAN+rVV10's moments, and on a slab kept an open shell's total. The lowest state is given, and that search can miss a lower one. The values in HSE06-D3(BJ), rev-vdW-DF2 and RPBE are such single points on r²SCAN+rVV10's structures, and not those methods' own minima or saddles. RPBE has no dispersion term, so can put a state that dispersion binds, as it does a large adsorbed molecule, far too high. Short launches in RPBE start each run, seed its spins, and print the charges of r²SCAN+rVV10's orbitals, which they then hold still. Their energies and forces, of which VASP can warn, aren't used. HSE06's exact exchange is on VASP's coarser grid (PRECFOCK = Fast), which by an estimate puts about 1% of such cases off by 0.02 to 0.05 eV, or over 10% of a small value.", "search": "Paths were searched with the potential PET-MAD (PET-MAD-S 1.6, learned from r²SCAN without spin), with D3(BJ) added. From 4 choices of reacting atoms it relaxed 100 poses with the bonds half made, tried to climb from 6 of them to saddles, and drove the bonds from 10 other starts, and found 13 paths, repeats included. 4 of the lowest paths were then tried in DFT. The record gives the lowest, preferring those without side reactions. Each saddle has a negative curvature in DFT, and was followed down on both sides. A lower path, or another reaction altogether, may exist. Beside those counts, a second search from 24 new starts, with another learned potential, offered DFT two further paths. The lowest product was also sought by a second search, from new starts.", "clusters": "A value “on a cluster” is the slab's in HSE06-D3(BJ), plus the named method's less HSE06-D3(BJ)'s on H20Ge11, which is cut from each structure around the reacting atoms, with H on its 14 cut bonds. A gas is its own cluster. Those runs are PySCF's, all-electron and scalar-relativistic (X2C), with density fitting and no counterpoise correction. The functionals are in x2c-TZVPPall with added diffuse functions, and the VV10 and rVV10 terms are evaluated on densities that were converged without them. Whatever the cluster leaves out, such as most of a molecule's binding by dispersion, stays the hybrid's. As a test of the cut, the change from r²SCAN+rVV10 to HSE06-D3(BJ) in the barrier differs by 0.06 eV between cluster and slab, or 5% of that value. In six steps of deposition, ωB97M-V's values on a cluster lay a mean 0.07 eV (6%) from its values on the whole slab in our DFT code, mostly binding more, and 0.19 eV (25%) for one adsorption.", "zero_point_terms": "They are harmonic, from the vibrations of 14 atoms at and around the reacting bonds, with all the others held. DFT's are from central differences of 0.03 Å, which soften the turning of an X–H, so that a free H₂'s or HF's reads up to about 200i cm⁻¹. "}, "known_errors": ["Against seven measured activation energies of eliminations from silanes, halodisilanes and germanes in the gas, r²SCAN+rVV10 with zero-point terms was off by 0.18 eV on average (8%), and missed our mark on the changes between like reactions (0.28 eV off, or about 100% of their mean size). On those molecules ωB97M-V (7%) and CCSD(T) (5%) met our marks. Taking SiF₂, SiCl₂, GeCl₂ or GeBr₂ out of a whole dimer on a perfect (100) terrace needed about twice the energy that their measured desorption temperatures imply (2.1 eV or 93% more, for an assumed prefactor of 10¹⁴ per second), which missed our mark, so a real face probably loses them by another route. These checks, and any counts of repeated searches, are from calculations in our DFT code, another code. The quickest 26 of 28 steps that were searched afresh in both codes had the same sort of outcome, though in one a search found only a part of the path. Their r²SCAN+rVV10 barriers and other energies differed by a mean 0.018 eV (under 2%), and by at most 0.05 eV but for two reaction energies (0.13 and 0.28 eV), whose searches probably found different products. The other 2 weren't compared.", "In a random 44 steps with a whole barrier, a harder search from another seed moved that by a mean 0.04 eV (3%), and lowered no highest saddle by over 0.05 eV, but in two it found only a barrier 0.3 or 0.5 eV (5 or 48%) higher. Of eight with a partial or stray path, it lowered one by 1.05 eV (75% of those barriers' mean). Of 11 with no barrier, it gave a saddle in one. ", "Energies are electronic ones, extrapolated to no smearing, with no zero-point, thermal or entropy terms and no spin–orbit coupling. They hold for this slab and coverage, and the slab's size wasn't varied for this case.", "A surface that earlier steps prepared may not be in its lowest form. ", "The earlier steps leave the group in a pit, where its neighbours' new atoms can press on it, and its leaving relieves that strain. "], "doubts": ["Some of these results are doubtful; see the notes after them."], "reacting_bonds": {"mechanism_searched": "The reacting Ge atom takes H from a nearby atom, and leaves. The two atoms that lose a bond are free to join.", "site_and_mechanism": "from a nearby atom", "bonds_to_form": ["Ge49–H88"], "bonds_to_break": ["Ge55–H88", "Ge49–Ge45"], "pairs_that_the_search_drew_together": ["Ge55–Ge45"]}, "outcome": "One saddle was found on the path.", "values": [{"quantity": "barrier", "definition": "The energy of the saddle less that of the surface before the step.", "eV": {"r²SCAN+rVV10": 1.27, "HSE06-D3(BJ)": 1.33, "rev-vdW-DF2": 0.92, "RPBE": 0.75, "ωB97M-V on a cluster": 1.38}, "agreement": "The slab's 3 methods with dispersion span 0.41 eV, or 32% of r²SCAN+rVV10's value.", "zero_point_term_to_add_eV": {"r²SCAN+rVV10": -0.05}}, {"quantity": "reverse barrier", "definition": "The energy of the saddle less that of the path's end.", "eV": {"r²SCAN+rVV10": 1.29, "HSE06-D3(BJ)": 1.23, "rev-vdW-DF2": 1.25, "RPBE": 1.5, "ωB97M-V on a cluster": 1.24}, "agreement": "The slab's 3 methods with dispersion span 0.06 eV, or 5% of r²SCAN+rVV10's value.", "zero_point_term_to_add_eV": {"r²SCAN+rVV10": -0.02}}, {"quantity": "reaction energy", "definition": "The energy of the products apart less that of the surface before the step. It's negative where the step releases energy. The surface after is the lowest of 2 relaxed forms.", "eV": {"r²SCAN+rVV10": 0.22, "HSE06-D3(BJ)": 0.44, "rev-vdW-DF2": -0.12, "RPBE": -0.99, "ωB97M-V on a cluster": 0.46}, "agreement": "The slab's 3 methods with dispersion disagree on the sign, and span 0.56 eV, or 255% of r²SCAN+rVV10's value. RPBE, without dispersion, has the opposite sign to r²SCAN+rVV10.", "zero_point_term_to_add_eV": {"r²SCAN+rVV10": -0.07}}, {"quantity": "reaction energy before anything leaves", "definition": "The energy of the path's end less that of the surface before the step.", "eV": {"r²SCAN+rVV10": -0.02, "HSE06-D3(BJ)": 0.1, "rev-vdW-DF2": -0.33, "RPBE": -0.75, "ωB97M-V on a cluster": 0.15}, "agreement": "The slab's 3 methods with dispersion disagree on the sign, and span 0.43 eV.", "zero_point_term_to_add_eV": {"r²SCAN+rVV10": -0.03}}, {"quantity": "desorption energy of what leaves", "definition": "The energy of the products apart less that of the path's end. It includes the surface's relaxation afterwards, and no barrier to it was searched for.", "eV": {"r²SCAN+rVV10": 0.24, "HSE06-D3(BJ)": 0.34, "rev-vdW-DF2": 0.21, "RPBE": -0.24, "ωB97M-V on a cluster": 0.31}, "agreement": "The slab's 3 methods with dispersion agree on the sign, and span 0.13 eV, or 54% of r²SCAN+rVV10's value. RPBE, without dispersion, has the opposite sign to r²SCAN+rVV10.", "zero_point_term_to_add_eV": {"r²SCAN+rVV10": -0.03}}], "rate_constants": {"about": "log₁₀ of rates in s⁻¹ over one saddle at one site, by harmonic transition-state theory. Each takes its method's energies, and r²SCAN+rVV10's quantum vibrations of the atoms that the zero-point terms cover, with those under 50 cm⁻¹ raised to that. The spread is that of the methods with dispersion. It isn't the whole error, since tunnelling, other paths, anharmonic motion and the other atoms' entropy are left out. None is given where a barrier is too low for the theory, or from a molecule that the method binds by under 3kT. They haven't been checked against measurements, and aren't rates of growth or etching.", "tables": [{"of": "From the surface before the step over the saddle.", "rates": [{"celsius": 25, "log10_per_second": {"r²SCAN+rVV10": -7.8, "HSE06-D3(BJ)": -8.7, "rev-vdW-DF2": -1.9, "RPBE": 1.1, "ωB97M-V on a cluster": -9.6}, "spread_in_decades": 7.7}, {"celsius": 250, "log10_per_second": {"r²SCAN+rVV10": 1.3, "HSE06-D3(BJ)": 0.7, "rev-vdW-DF2": 4.6, "RPBE": 6.3, "ωB97M-V on a cluster": 0.2}, "spread_in_decades": 4.4}, {"celsius": 600, "log10_per_second": {"r²SCAN+rVV10": 6.1, "HSE06-D3(BJ)": 5.7, "rev-vdW-DF2": 8.1, "RPBE": 9.1, "ωB97M-V on a cluster": 5.4}, "spread_in_decades": 2.7}]}, {"of": "Backwards from the path's end over the saddle.", "rates": [{"celsius": 25, "log10_per_second": {"r²SCAN+rVV10": -9.8, "HSE06-D3(BJ)": -8.8, "rev-vdW-DF2": -9.1, "RPBE": null, "ωB97M-V on a cluster": -8.9}, "spread_in_decades": 1.0}, {"celsius": 250, "log10_per_second": {"r²SCAN+rVV10": -0.6, "HSE06-D3(BJ)": 0.0, "rev-vdW-DF2": -0.2, "RPBE": null, "ωB97M-V on a cluster": -0.1}, "spread_in_decades": 0.6}, {"celsius": 600, "log10_per_second": {"r²SCAN+rVV10": null, "HSE06-D3(BJ)": 4.6, "rev-vdW-DF2": null, "RPBE": null, "ωB97M-V on a cluster": 4.6}}]}]}, "notes": ["Where two minima follow each other on the path, the saddle between them wasn't located. They can differ in conformation or in bonding.", "A separate search over sites and conformers found no product of this equation alone that lies more than 0.05 eV below this path's.", "The first search's path had its top at +1.27 eV from the surface before the step in r²SCAN+rVV10, and a saddle at which none of the step's bonds was clearly changing. So the search was repeated from another seed. That gave a path whose saddles and end reach +1.27 eV, and whose reaction energy, with any further reactions, is +0.22 eV. It was less sound or not clearly better, so this record gives the first. The first's reaction energy is +0.22 eV."], "states": {"about": "All of these are r²SCAN+rVV10's, unless a key names another method. An atom's number is its place in the cell, and a bonded neighbour is any atom within about 1.3 times the sum of the covalent radii, which at a saddle can be a mere contact. Energies count from the surface before the step, with any arriving gas far away. An imaginary wavenumber is from DFT's curvature along a direction that the optimiser's model gave, so its size is roughly a lower limit. Stiff vibrations are the harmonic ones above 1300 cm⁻¹, of the atoms around the reacting bonds alone. A slab's gap and edges are those of the whole thin slab at its k-points, surface states and underside included, so they aren't the material's own. Those points omit Γ, so they can overstate even the slab's gap, and serve only to compare states. Where a molecule has no bound empty level, its LUMO is a state of its box. The dipole is the whole cell's, and is positive where its positive end is on top. Bader's charges are left out where their basins were doubtful, and on a slab with covalent bonds between like atoms, where their signs can mislead. Hirshfeld's are on another scale, and are usually several times smaller. ", "in_order": [{"state": "the surface before the step", "is": "a minimum", "energy_eV": 0.0, "lengths_Å": {"Ge49–H88": 2.87, "Ge55–H88": 1.53, "Ge49–Ge45": 2.45, "Ge55–Ge45": 4.49}, "stiff_vibrations_per_cm": [2071, 2081, 2124, 2135, 2155, 2170], "bonded_neighbours_Å": {"Ge45": "Ge37 2.45, Ge39 2.45, Ge49 2.45, Ge28 2.49", "Ge49": "H85 1.52, H87 1.52, H73 1.53, Ge45 2.45", "Ge55": "H88 1.53, H79 1.54, Ge38 2.42, Ge53 2.42", "H88": "Ge55 1.53"}, "hirshfeld_charges_e": {"Ge45": 0.0, "Ge49": 0.16, "Ge55": 0.11, "H88": -0.06}, "gap_eV": {"r²SCAN+rVV10": 2.12, "HSE06-D3(BJ)": 2.48}, "band_edges_from_the_vacuum_eV": {"r²SCAN+rVV10": {"highest_filled": -4.99, "lowest_empty": -2.87}, "HSE06-D3(BJ)": {"highest_filled": -5.15, "lowest_empty": -2.67}}, "dipole_e_Å": -0.02}, {"state": "the path's start", "is": "a minimum", "energy_eV": 0.01, "lengths_Å": {"Ge49–H88": 2.7, "Ge55–H88": 1.53, "Ge49–Ge45": 2.45, "Ge55–Ge45": 4.44}}, {"state": "intermediate 1", "is": "a minimum", "energy_eV": 0.0, "lengths_Å": {"Ge49–H88": 3.02, "Ge55–H88": 1.52, "Ge49–Ge45": 2.45, "Ge55–Ge45": 4.53}}, {"state": "the saddle", "is": "a saddle", "energy_eV": 1.27, "lengths_Å": {"Ge49–H88": 1.64, "Ge55–H88": 1.77, "Ge49–Ge45": 3.48, "Ge55–Ge45": 4.02}, "angles_deg": {"Ge55–H88–Ge49": 133, "Ge45–Ge49–H88": 58}, "stiff_vibrations_per_cm": [1570, 2040, 2063, 2120, 2180, 2208], "bonded_neighbours_Å": {"Ge45": "Ge39 2.48, Ge28 2.49, Ge37 2.49", "Ge49": "H87 1.51, H73 1.52, H85 1.53, H88 1.64", "Ge55": "H79 1.55, H88 1.77, Ge53 2.42, Ge38 2.44", "H88": "Ge49 1.64, Ge55 1.77"}, "hirshfeld_charges_e": {"Ge45": -0.07, "Ge49": 0.31, "Ge55": 0.17, "H88": -0.06}, "gap_eV": {"r²SCAN+rVV10": 0.94, "HSE06-D3(BJ)": 1.33}, "dipole_e_Å": 0.3}, {"state": "intermediate 2", "is": "a minimum", "energy_eV": -0.02, "lengths_Å": {"Ge49–H88": 1.53, "Ge55–H88": 3.33, "Ge49–Ge45": 4.58, "Ge55–Ge45": 2.64}}, {"state": "the path's end", "is": "a minimum", "energy_eV": -0.02, "lengths_Å": {"Ge49–H88": 1.53, "Ge55–H88": 3.26, "Ge49–Ge45": 4.54, "Ge55–Ge45": 2.64}, "stiff_vibrations_per_cm": [2059, 2064, 2135, 2152, 2162, 2164], "bonded_neighbours_Å": {"Ge45": "Ge28 2.45, Ge37 2.45, Ge39 2.58, Ge55 2.64", "Ge49": "H87 1.52, H85 1.52, H73 1.52, H88 1.53", "Ge55": "H79 1.54, Ge53 2.45, Ge38 2.49, Ge45 2.64", "H88": "Ge49 1.53"}, "hirshfeld_charges_e": {"Ge45": 0.02, "Ge49": 0.23, "Ge55": 0.08, "H88": -0.07}, "gap_eV": {"r²SCAN+rVV10": 1.42, "HSE06-D3(BJ)": 1.77}, "dipole_e_Å": 0.0}, {"state": "the surface after the step", "is": "a minimum", "lengths_Å": {"Ge55–Ge45": 2.64}, "stiff_vibrations_per_cm": [2061, 2066], "bonded_neighbours_Å": {"Ge45": "Ge28 2.45, Ge37 2.45, Ge39 2.58, Ge55 2.64", "Ge55": "H79 1.54, Ge53 2.45, Ge38 2.49, Ge45 2.64"}, "hirshfeld_charges_e": {"Ge45": 0.02, "Ge55": 0.08}, "gap_eV": {"r²SCAN+rVV10": 1.41, "HSE06-D3(BJ)": 1.76}, "band_edges_from_the_vacuum_eV": {"r²SCAN+rVV10": {"highest_filled": -5.02, "lowest_empty": -3.61}, "HSE06-D3(BJ)": {"highest_filled": -5.17, "lowest_empty": -3.41}}, "dipole_e_Å": -0.02}, {"state": "the leaving gas", "is": "a molecule of GeH₄", "lengths_Å": {"Ge49–H88": 1.52}, "stiff_vibrations_per_cm": [2155, 2171, 2172, 2172], "bonded_neighbours_Å": {"Ge49": "H85 1.52, H87 1.52, H88 1.52, H73 1.52", "H88": "Ge49 1.52"}, "hirshfeld_charges_e": {"Ge49": 0.25, "H88": -0.06}, "homo_lumo_gap_eV": {"r²SCAN+rVV10": 8.39, "HSE06-D3(BJ)": 8.63}}]}, "structures": {"about": "Positions in Å of the reacting groups and the atoms that hold them, with the vacuum along +z. The minima and saddles are r²SCAN+rVV10's. The slab is periodic in its plane, so two bonded atoms may be printed a cell apart.", "the path's start": "Ge28 6.00 1.42 11.34; Ge37 3.99 -1.49 13.23; Ge38 3.98 4.30 13.20; Ge39 8.01 -1.48 13.24; Ge45 5.99 -0.09 13.32; Ge49 5.86 0.12 15.76; Ge53 2.00 1.46 15.20; Ge55 3.72 3.17 15.32; H73 6.08 -1.36 16.09; H79 3.22 4.22 16.32; H85 6.91 0.89 16.54; H87 4.45 0.42 16.27; H88 5.08 2.69 15.84", "the saddle": "Ge28 6.01 1.32 11.33; Ge37 4.12 -1.35 13.25; Ge38 4.05 4.27 13.14; Ge39 7.87 -1.36 13.22; Ge45 6.01 0.24 13.58; Ge49 5.32 1.04 16.90; Ge53 1.86 1.38 15.16; Ge55 3.62 3.04 15.21; H73 6.77 0.60 16.82; H79 3.59 3.92 16.48; H85 5.02 1.88 18.14; H87 4.31 -0.06 16.68; H88 5.04 2.10 15.67", "the path's end": "Ge28 5.97 1.42 11.20; Ge37 3.96 -1.44 13.19; Ge38 4.14 4.11 13.23; Ge39 7.86 -1.21 13.37; Ge45 5.74 0.25 13.33; Ge49 6.16 -0.14 17.84; Ge53 2.22 1.30 15.12; Ge55 4.48 2.13 14.69; H73 7.54 0.45 18.14; H79 5.13 2.51 16.03; H85 5.07 0.77 18.39; H87 6.04 -1.52 18.46; H88 5.99 -0.26 16.32"}, "notes_on_the_results": {"doubts": ["At the saddle none of the step's own bonds is clearly forming or breaking: each is either well beyond a bond's length or little changed by the unstable mode, in which H87 moves most. So it's either a very loose saddle or that of another motion on the way, such as a group's turning. Values that rest on it are this path's, and a better path may lie lower."]}, "run_times": ["search for the lowest product with the learned potential PET-MAD and D3(BJ), 3 runs (86 to 88 atoms): 203 to 291 s each on 16 vCPUs (AMD EPYC).", "relaxations with the learned potential PET-MAD and D3(BJ) (88 atoms): 277 s on 8 vCPUs (AMD EPYC).", "search for the step's paths with the learned potential PET-MAD and D3(BJ), 2 runs (88 atoms): 1,016 to 2,147 s each on 16 vCPUs (AMD EPYC, Intel Xeon).", "starts for a second search with the learned potential PET-MAD and D3(BJ), 2 runs (88 atoms): 224 to 330 s each on 8 vCPUs (AMD EPYC).", "searches for saddles and their ends with a learned potential, and not DFT, 2 runs (88 atoms): 20 to 58 s each on one shared H100.", "single points on a second search's paths with the learned potential PET-MAD and D3(BJ), 2 runs (88 atoms): 49 to 81 s each on 4 vCPUs (AMD EPYC).", "first guesses at the step's saddles with the learned potential PET-MAD and D3(BJ) (88 atoms): 336 s on 16 vCPUs (AMD EPYC).", "relaxations with a learned potential, and not DFT (83 atoms): 9 s on one shared H100.", "checks of the proposed structures with the learned potential PET-MAD and D3(BJ) (88 atoms): 31 s on 8 vCPUs (AMD EPYC).", "single points of a molecule or a capped cluster in HSE06-D3(BJ), ωB97M-V, r²SCAN+rVV10, in a triple-zeta basis, in PySCF, 3 runs (31 atoms): 280 to 349 s each on 32 vCPUs (AMD EPYC).", "single points of a molecule or a capped cluster in HSE06-D3(BJ), ωB97M-V, r²SCAN+rVV10, in a triple-zeta basis, in PySCF (26 atoms): 407 s on 16 vCPUs (AMD EPYC).", "single points of a molecule or a capped cluster in HSE06-D3(BJ), ωB97M-V, r²SCAN+rVV10, in a triple-zeta basis, in PySCF (5 atoms): 14 s on 8 vCPUs (AMD EPYC)."]}